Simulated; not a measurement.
{"formula": "InAlP2S8", "space_group": "P222", "property": "effective masses", "method": {"name": "r²SCAN+rVV10 without spin–orbit coupling or phonons, as the bare bands' conductivity masses, averaged over each edge's carriers at 300 K", "program": "The DFT code and BoltzTraP2 26.3.1"}, "notes": ["A carrier's mass is the harmonic mean over directions.", "The distance to the next band is the least at one k-point, among the states within 0.1 eV of the edge.", "Coordinates of k are in the reciprocal axes of the conventional cell.", "The remaining notes are on the crystal's structure and ground state.", "The gap in r²SCAN+rVV10 is typically 20 to 30% too narrow, by our tests."], "caution": "Some of these results are doubtful; see the notes after them.", "values": {"electron_mass_mₑ": 3.9, "electron_masses_by_direction_mₑ": {"along b": 1.6, "along c": 9.7, "along a": 40}, "electron_density_of_states_mass_mₑ": 7.7, "effective_density_of_conduction_states_at_300_K_per_cm3": 5.3e+20, "conduction_bottom_at": "zone-boundary point k = (0, 0.5, 0)", "distance_to_the_next_conduction_band_eV": 0.14, "hole_mass_mₑ": 1.7, "hole_masses_by_direction_mₑ": {"along b": 1.4, "along a": 1.8, "along c": 1.8}, "hole_density_of_states_mass_mₑ": 1.5, "effective_density_of_valence_states_at_300_K_per_cm3": 4.8e+19, "valence_top_at": "zone-boundary point k = (0, 0.5, 0)", "distance_to_the_next_valence_band_eV": 0.41}, "structure": {"cell": {"a": 5.658, "b": 6.095, "c": 9.413}, "sites": [["In", "1a", 0, 0, 0], ["Al", "1g", 0, 0.5, 0.5], ["P", "1c", 0, 0.5, 0], ["P", "1h", 0.5, 0.5, 0.5], ["S", "4u", 0.2125, 0.2977, 0.122], ["S", "4u", 0.276, 0.3012, 0.6146]], "relaxed_in": "r²SCAN+rVV10", "starting_structure": "a calculated one, made by putting other elements into a structure from the Materials Project or the Crystallography Open Database and relaxing it with the learned potential PET-OMat"}, "ground_state": {"method": "r²SCAN+rVV10", "program": "dft", "energy_above_hull_meV_per_atom": 67, "magnetic_order": "none"}, "notes_on_the_results": {"on_the_method": {"known_error": "We have no test on bands as narrow as its electrons', whose masses depend strongly on the functional, and whose real carriers often hop as small polarons, while in our tests the holes' masses of nine semiconductors were 13% off HSE06's."}}, "run_times": {"this_property": ["r²SCAN+rVV10 single point with band energies, 5 runs (12 atoms, 36 k-points): from 8 s (bands at 42 k-points) to 19 s (bands at 320 k-points) on 16 vCPUs (AMD EPYC), summing to 75 s.", "BoltzTraP2, band interpolation and Boltzmann transport (12 atoms, 6 bands, 484 irreducible k-points): 5 s on 4 vCPUs (AMD EPYC).", "Together these used 20 vCPU-minutes."]}}